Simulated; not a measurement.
{"formula": "GaOF", "space_group": "P4_12_12", "property": "effective masses", "method": {"name": "r²SCAN without spin–orbit coupling or phonons, as the bare bands' conductivity masses, averaged over each edge's carriers at 300 K", "program": "The DFT code and BoltzTraP2 26.3.1", "known_error": "We have no test on bands as narrow as its holes', whose masses depend strongly on the functional, and whose real carriers often hop as small polarons, while in our tests the electrons' masses of 12 semiconductors were 8% off HSE06's."}, "notes": ["A carrier's mass is the harmonic mean over directions.", "The distance to the next band is the least at one k-point, among the states within 0.1 eV of the edge.", "The remaining notes are on the crystal's structure and ground state.", "The gap in r²SCAN is typically 20 to 30% too narrow, by our tests."], "values": {"electron_mass_mₑ": 0.37, "electron_masses_by_direction_mₑ": {"in the ab plane": 0.4, "along c": 0.33}, "electron_density_of_states_mass_mₑ": 0.37, "effective_density_of_conduction_states_at_300_K_per_cm3": 5.7e+18, "conduction_bottom_at": "Γ", "distance_to_the_next_conduction_band_eV": 4.59, "hole_mass_mₑ": 3.5, "hole_masses_by_direction_mₑ": {"in the ab plane": 2.6, "along c": 11}, "hole_density_of_states_mass_mₑ": 3.8, "effective_density_of_valence_states_at_300_K_per_cm3": 1.9e+20, "valence_top_at": "Γ", "distance_to_the_next_valence_band_eV": 0.04}, "structure": {"cell": {"a": 4.886, "c": 5.604}, "sites": [["Ga", "4a", 0.0648, 0.0648, 0], ["O", "4a", 0.3328, 0.3328, 0], ["F", "4a", 0.6895, 0.6895, 0]], "relaxed_in": "r²SCAN", "starting_structure": "a calculated one, made by putting other elements into a structure from the Materials Project or the Crystallography Open Database and relaxing it with the learned potential PET-OMat"}, "ground_state": {"method": "r²SCAN", "program": "dft", "energy_above_hull_meV_per_atom": 14, "magnetic_order": "none"}, "run_times": {"this_property": ["r²SCAN single point with band energies, 4 runs (12 atoms, 64 k-points): from 11 s (bands at 48 k-points) to 15 s (bands at 58 k-points) on 4 vCPUs (AMD EPYC), summing to 52 s.", "r²SCAN single point with band energies, 2 runs (12 atoms, 64 k-points, bands at 320 k-points): 10 to 14 s each on 16 vCPUs (AMD EPYC).", "BoltzTraP2, band interpolation and Boltzmann transport (12 atoms, 5 bands, 221 irreducible k-points): 13 s on 4 vCPUs (AMD EPYC).", "Together these used 11 vCPU-minutes."]}}